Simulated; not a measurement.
{"subject": "a clean grain boundary", "material": "Au (fcc)", "boundary": "Σ3 (11-1)/(-1-15)[1-10] asymmetric tilt boundary", "method": "Plane-wave PAW DFT in our DFT code, at 0 K, without vibrations or spin–orbit coupling. The cell is a periodic bicrystal of 41 atoms, with two equivalent boundaries about 17 Å apart. r²SCAN relaxed its atoms (to 0.01 eV/Å, from a shaken start in place of the program's test for saddles) and its third vector, with the other two held at r²SCAN's bulk lattice. The boundary's energy is the bicrystal's excess over the perfect crystal, on the same k-points in the plane. The work of separation is the energy to part one boundary into two faces in the same repeat, so it has no plastic work and no larger reconstruction. The faces are as the cut leaves them, and may keep part of the boundary. r²SCAN relaxed the faces on a coarser mesh, and their energy is on the bicrystal's. The values in PBEsol and RPBE are single points on r²SCAN's structures, scaled evenly to each method's own bulk volume. The bicrystal's mesh has 208 k-points, a Gaussian smearing of 0.15 eV is extrapolated to none, and the smooth cutoff's middle is 450 eV in r²SCAN, 450 eV in PBEsol and 450 eV in RPBE. The search for lower electronic states was on for these energies.", "search": "Potentials only proposed the structures. 1,239 trials, many with annealing, varied the grains' slide and the boundary's number of atoms, in repeats of up to 3 coincidence cells. Most ran on the learned potential NEP89, and the learned potential PET-MAD ranked the best. The first two searches, which were independent, ended on the same energy. r²SCAN relaxed 5 candidates, and this is the lowest that ended soundly, or the simplest within 0.003 J/m² plus 0.7% of it. The cut is the weakest that the potential found among 16 flat and wavy ones, with the two weakest compared in r²SCAN.", "lab_check": "This sort missed its lab check, of clean boundaries in metals. The median of three of our higher-energy boundaries stood for a polycrystal. The energies were measured hot, and ours are at 0 K. Works of separation are unchecked.", "our_tests": "These are of samples from all our crystals. Of 62 boundaries searched again, about three times as long and from other seeds, 4 fell by 3 to 5% in energy and no other by over 1%. In 30, grains 1.7 times as thick changed the energy by 1.3% on average (at most 6.5%), and the excess volume by 0.03 Å (10% of its mean). Relaxing 13 again, with no symmetry and the program's own tolerances and test for saddles, left 12 within 0.5%, while one grain of the other transformed. On six, VASP's r²SCAN was within 3% of our DFT code's in the work of separation, and in the energy within 4%, or 0.003 J/m² for a twin of 0.02.", "doubts": ["Some of these results are doubtful; see the notes after them."], "geometry": {"disorientation_deg": 60.0, "lower_grain's_directions": {"x": "[1-10]", "y": "[-1-1-2]"}, "r²SCAN_lattice_constants_A": [4.124, 4.124, 4.124], "in_series": ["the misorientation of the (111) twin, on other planes through [1-10], at 70.5° (the plane's inclination to (111))"]}, "boundary_energy_J_m2": {"r²SCAN": 0.299, "PBEsol": 0.415, "RPBE": 0.244}, "work_of_separation_J_m2": {"r²SCAN": 1.63, "PBEsol": 1.79, "RPBE": 0.94}, "agreement": "The methods agree on the sign of the boundary's energy, and span 57% of r²SCAN's value. The methods agree on the sign of the work of separation, and span 52% of r²SCAN's value.", "r²SCAN_plain_faces": {"about": "r²SCAN relaxed the perfect crystal's slab, 14 Å thick or more and in its smallest repeat, at the flat cut on this plane that the potential found weakest. Where the grains' planes differ, it's the mean of their two slabs. The work to those faces is the work of that cleaving less the boundary's energy.", "work_of_cleaving_the_perfect_crystal_J_m2": 1.98, "work_of_separation_to_those_faces_J_m2": 1.68}, "r²SCAN_form": {"about": "A bond joins atoms within 3.52 Å. An atom is disturbed if its nearest shells, of twelve or more atoms, lie, as a root mean square, over a tenth of the shortest bond from their places in either grain. A hole's radius is the distance from its middle to the nearest nucleus. Counts are for one boundary.", "excess_volume_A3_per_A2": 0.28, "repeat_in_coincidence_cells": 1, "repeat's_area_A2": 22.1, "the_boundary's_plane_is": "no mirror or glide plane", "disturbed_atoms_per_nm2": 27.2, "net_bonds_missing_per_nm2": 18.1, "bonds_cut_in_separation_per_nm2": 27.2, "shortest_distances_A": {"bicrystal": {"Au–Au": 2.76}, "bulk": {"Au–Au": 2.92}}, "roomiest_hole's_radius_A": {"bicrystal": 2.21, "bulk": 2.06}}, "r²SCAN_sites": {"about": "The 8 most disturbed of the boundary's unlike sites, and then the bulk's.", "columns": ["element", "height_over_the_boundary_A", "in_each_repeat", "bonds", "shortest_bond_A", "mean_bond_A", "voronoi_volume_A3", "bader_charge_e"], "rows": [["Au", 1.05, 1, 11, 2.82, 2.95, 19.0, 0.0], ["Au", 0.67, 1, 10, 2.76, 2.84, 17.8, -0.03], ["Au", -1.18, 1, 11, 2.86, 2.95, 19.3, 0.01], ["Au", -1.52, 1, 11, 2.76, 2.9, 18.0, 0.0], ["Au", 2.03, 1, 10, 2.81, 2.89, 19.0, 0.0], ["Au", -1.5, 1, 11, 2.79, 2.9, 17.9, -0.01], ["Au", 2.85, 1, 12, 2.8, 2.92, 17.5, 0.0], ["Au", -3.79, 1, 12, 2.81, 2.94, 17.9, 0.01], ["Au", "bulk", null, 12, 2.92, 2.92, 17.5, 0.0]]}, "r²SCAN_other_forms": [{"repeat_in_coincidence_cells": 1, "boundary_energy_J_m2": 0.334, "excess_volume_A3_per_A2": 0.32}], "r²SCAN_structure": {"about": "The relaxed bicrystal, in Cartesian Å. One boundary lies at z = 16.55, and the other at about -1.", "cell": [[2.916, 0.0, 0.0], [1.458, 7.577, 0.0], [0.0, -0.131, 33.102]], "atoms": ["Au 1.46 7.54 0.56", "Au 2.92 5.10 0.88", "Au 1.46 2.43 0.90", "Au 1.46 0.79 3.17", "Au 1.46 5.90 3.20", "Au 2.92 3.34 3.23", "Au 2.92 6.72 5.58", "Au 2.92 1.66 5.58", "Au 1.46 4.20 5.59", "Au 1.46 2.52 7.96", "Au 2.92 0.00 7.97", "Au 2.92 5.06 7.97", "Au 2.92 3.38 10.34", "Au 1.46 5.92 10.35", "Au 1.46 0.85 10.35", "Au 1.46 4.24 12.70", "Au 2.92 1.68 12.73", "Au 2.92 6.79 12.76", "Au 2.92 5.14 15.03", "Au 1.46 2.47 15.05", "Au 2.92 0.03 15.38", "Au 2.92 3.46 17.22", "Au 2.92 6.42 17.60", "Au 1.46 1.48 18.58", "Au 1.46 4.45 19.40", "Au 1.46 7.18 20.11", "Au 2.92 2.45 20.95", "Au 2.92 5.27 21.76", "Au 1.46 0.49 22.51", "Au 1.46 3.30 23.33", "Au 1.46 6.12 24.13", "Au 2.92 1.33 24.91", "Au 2.92 4.15 25.70", "Au 2.92 6.96 26.52", "Au 1.46 2.18 27.28", "Au 1.46 5.00 28.08", "Au 2.92 0.26 28.92", "Au 2.92 2.99 29.64", "Au 2.92 5.96 30.46", "Au 1.46 1.03 31.43", "Au 1.46 3.99 31.82"]}, "notes_on_the_results": {"doubts": ["A lower candidate was set aside, since its grains had distorted to their middles or its relaxation hadn't ended."]}, "run_times": ["search for the boundary's low forms, on the learned potential NEP89 (in LAMMPS) and the learned potential PET-MAD, 2 runs: 333 to 433 s each on 16 vCPUs (AMD EPYC).", "r²SCAN relaxation of the bulk, in our DFT code (1 atoms): 11 s on 16 vCPUs (AMD EPYC).", "r²SCAN relaxation of one form of the boundary, with single points of it and of the perfect crystal, in our DFT code, 4 runs (37 to 41 atoms): 315 to 487 s each on 16 vCPUs (AMD EPYC 9755, Intel Xeon 6975P-C).", "r²SCAN relaxation of one form of the boundary, with single points of it and of the perfect crystal, in our DFT code (34 atoms): 465 s on 8 vCPUs (Intel Xeon).", "r²SCAN single points of the bicrystal and the perfect crystal, in our DFT code, 2 runs (18 to 41 atoms): 621 to 733 s each on 16 vCPUs (AMD EPYC).", "search for the weakest cut, on the learned potential PET-MAD (41 atoms): 44 s on 16 vCPUs (AMD EPYC).", "r²SCAN relaxation and single point of the cleaved cell, in our DFT code, 2 runs (41 atoms): 1,034 to 1,246 s each on 16 vCPUs (Intel Xeon).", "PBEsol relaxation of the bulk, in our DFT code (1 atoms): 11 s on 16 vCPUs (AMD EPYC).", "PBEsol single points of the bicrystal and the perfect crystal, in our DFT code (41 atoms): 371 s on 16 vCPUs (AMD EPYC).", "PBEsol single point of the cleaved cell, in our DFT code (41 atoms): 576 s on 16 vCPUs (Intel Xeon).", "RPBE relaxation of the bulk, in our DFT code (1 atoms): 11 s on 16 vCPUs (AMD EPYC).", "RPBE single points of the bicrystal and the perfect crystal, in our DFT code (41 atoms): 441 s on 16 vCPUs (AMD EPYC).", "RPBE single point of the cleaved cell, in our DFT code (41 atoms): 207 s on 16 vCPUs (AMD EPYC).", "search for the perfect crystal's weakest flat cut, on the learned potential PET-MAD (6 atoms): 25 s on 8 vCPUs (AMD EPYC).", "r²SCAN relaxation and single point of the cleaved cell, in our DFT code, 2 runs (6 to 18 atoms): 102 to 541 s each on 8 vCPUs (Intel Xeon)."]}